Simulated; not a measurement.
{"step": "MoCl4* + H* → MoCl3* + HCl*", "face": "Mo₃Si(110)", "about": "Part of a network of reactions for the thermal atomic layer deposition of Mo3Si on itself. The slab was cut from the crystal at rev-vdW-DF2's lattice (a = 4.891 Å), and is 6.7 Å thick, with its lowest 44% of atoms held and Si outermost. In rev-vdW-DF2 it had the lowest surface energy of 15 endings of 5 low-index faces that aren't polar, each in its smallest cell, at chemical potentials midway between those of the film's equilibria with its two neighbouring solids. In rev-vdW-DF2's tests of this slab with Cl, CO and an adatom, a finer k-mesh than the energies' moved an energy of adsorption by up to 0.008 eV (0.5%), a wider cell (where the site was the same) by 0.005 eV (0.3%), and more held layers by 0.05 eV (3.1%), where the percentages are of those energies' mean size.", "method": "Plane-wave PAW DFT in our DFT code. rev-vdW-DF2 made the structures and vibrations, from starts that learned potentials proposed, and r²SCAN+rVV10, optB88-vdW and RPBE are single points on those structures. optB88-vdW is close kin to rev-vdW-DF2, so their agreement shows little, and RPBE has no dispersion, so it binds large fragments too weakly. A star marks what is adsorbed. Each fragment is alone in its cell on a clean face, where a film that grows is crowded and rough. Energies are electronic, with no zero-point energy unless they say so. The slab is Mo48Si24, with its lowest 32 atoms held, in a cell of 1.35 nm² by 22.5 Å, with a dipole correction. Its k-mesh is 2×2 shifted for structures and 3×3 shifted for energies, which are extrapolated from a Gaussian smearing of 0.2 eV. Each energy had a search for lower electronic states. rev-vdW-DF2's also tested for a magnet, and the other methods have spin only where it found one. Wavenumbers are with the slab held still, so by the reduced mass the stretch of a bond to one of its atoms is too low, by up to about half where that atom is much the lighter. Reactants and products are each at their lowest found, and apart, from runs that aren't among those timed here. For a metal complex that any cycle doses, a whole silane, H2, O2, O3 and N2O, that is only among the forms in which it lands from the gas. Atoms count as bonded within 1.22 times the sum of their covalent radii plus 0.1 Å, and hollows of different stacking aren't told apart.", "search": "The learned potential PET-MAD began 18 scans and 40 guesses with the bonds half made, and refined the lowest, which it also tried at 24 other places. Another learned potential climbed from 32 copies of the lowest tops. DFT tried 3 of the lowest paths, and a lower one may exist. Moves between sites and conformers are taken to be faster than the step. One calculator jumped between all these structures, which is the likely cause of any warning on its trajectory's energy.", "known_errors": ["Against 15 barriers of small molecules on Ru, Rh, Ir and NiAl, derived from measurements (three are those of functionals that match molecular beams, one of them RPBE), the mean absolute error was 0.41 eV (46% of the mean size) in rev-vdW-DF2, 0.50 (55%) in r²SCAN+rVV10, 0.35 (39%) in optB88-vdW and 0.16 (18%) in RPBE. On average rev-vdW-DF2 put the 7 from the gas 0.56 eV (77%) too low, the 5 splittings on the surface 0.29 eV (31%) too low and the 3 recombinations 0.28 eV (22%) too high. In rev-vdW-DF2, 29 differences between them of over 0.2 eV (0.87 on average) were 58% off, and 86% had the right sign. So rev-vdW-DF2 missed our pass mark (0.2 eV and 25%, with differences under 50% off and 85% right in sign). RPBE met it. Trends between faces are barely tested. No measured case had a halogen, a precursor or a large ligand, or was on Mo or a silicide.", "In all 26 whole reactions that were checked against tabulated enthalpies (of metal halides, carbonyls and RuO₄), all four methods put the way from the gaseous precursor to the film too far uphill, by a mean 1.6 to 1.9 eV a molecule (47% to 57% of the mean size). Their spread doesn't show this error, and how it's shared among the steps is unknown.", "A random 162 steps were searched again on PET-MAD alone, about three times as hard and from another seed. In rev-vdW-DF2 its top was over 0.1 eV lower (about 14% of a typical barrier) in 24, and that much higher in 11. Only 10 of the lower ones were converged saddles that lead to the products, and those were at most 0.5 eV lower.", "As a test of the program alone, VASP made r²SCAN+rVV10 single points on the same structures for 1099 steps of smaller fragments without spin. Its barriers differed from our DFT code's by a mean 0.004 eV (0.6% of their mean size), and by at most 0.03."], "outcome": "The top is a saddle that was converged on DFT's forces, with a negative curvature along its mode. DFT relaxations from its two sides gave the structures before and after it. Those could stop at 0.05 eV/Å, so either may be a shelf and no true minimum. It's the highest point of a path of several stages, not all of which DFT followed.", "top_above_the_reactants_eV": {"rev-vdW-DF2": 0.93, "r²SCAN+rVV10": 0.98, "optB88-vdW": 0.99, "RPBE": 0.96, "range": "0.06 eV, 6% of their mean size (0.06 eV without RPBE)"}, "reaction_energy_eV": {"rev-vdW-DF2": 0.41, "r²SCAN+rVV10": 0.44, "optB88-vdW": 0.43, "RPBE": 0.29, "range": "0.15 eV, 38% of their mean size (0.03 eV without RPBE)", "signs": "agree"}, "rates": {"about": "By transition-state theory, at kT/h over the highest in free energy of the top and the two sides, with no tunnelling, diffusion or count of equivalent paths. Where two fragments meet, a constant is per site, and is to be multiplied by both coverages. The adsorbate's atoms vibrate harmonically on a rigid slab, with imaginary modes and those under 50 cm⁻¹ raised to that, which understates the entropy of what is loosely bound.", "°C": [200, 300, 400], "forward": {"rev-vdW-DF2_zero_point_change_to_the_top_eV": -0.11, "rev-vdW-DF2_prefactor_over_the_top_at_300_°C_per_s": "2.3e+13", "log10_rate_constant_per_s": {"rev-vdW-DF2": [4.6, 6.2, 7.3], "r²SCAN+rVV10": [4.0, 5.7, 7.0], "optB88-vdW": [4.0, 5.7, 6.9], "RPBE": [4.3, 5.9, 7.1], "range": [0.6, 0.5, 0.4], "range_without_RPBE": [0.6, 0.5, 0.4]}}, "backward": {"rev-vdW-DF2_zero_point_change_to_the_top_eV": -0.09, "rev-vdW-DF2_prefactor_over_the_top_at_300_°C_per_s": "4.0e+11", "log10_rate_constant_per_s": {"rev-vdW-DF2": [7.1, 7.9, 8.4], "r²SCAN+rVV10": [6.8, 7.6, 8.2], "optB88-vdW": [6.7, 7.5, 8.1], "RPBE": [5.5, 6.6, 7.3], "range": [1.6, 1.3, 1.1], "range_without_RPBE": [0.4, 0.4, 0.3]}}}, "in_rev-vdW-DF2": {"apart": {"MoCl4*": "Mo to 3 Mo and 1 Si; Cl to 1 Si (×2); Cl to 1 Mo (×2)", "H*": "H to 3 Mo", "MoCl3*": "Mo to 4 Mo and 2 Si; Cl to 1 Mo (×2); Cl to 1 Si", "HCl*": "no bond to the slab"}, "along_the_path": {"before": {"eV_against_the_top_on_the_structures_mesh": -0.77, "parting_Mo1–Cl2_Å": 2.39, "forming_Cl2–H6_Å": 2.67, "bonded": "Mo to 4 Mo and 2 Si; Cl to 1 Mo (×2); Cl to 1 Si; H to 1 Mo and 1 Si"}, "top": {"eV_against_the_top_on_the_structures_mesh": 0.0, "parting_Mo1–Cl2_Å": 2.62, "forming_Cl2–H6_Å": 1.52, "bonded": "Mo to 4 Mo and 2 Si; Cl to 1 Mo (×2); Cl to 1 Si"}, "after": {"eV_against_the_top_on_the_structures_mesh": -0.24, "parting_Mo1–Cl2_Å": 2.76, "forming_Cl2–H6_Å": 1.31, "bonded": "Mo to 3 Mo and 2 Si; Cl to 1 Mo (×2); Cl to 1 Si"}}, "at_the_top": {"bonds_to_the_slab_Å": {"Mo1–Si(s)": [2.46, 2.63], "Mo1–Mo(s)": [2.71, 2.88, 3.3, 3.44], "Cl3–Mo(s)": [2.51], "Cl4–Mo(s)": [2.47], "Cl5–Si(s)": [2.27]}, "own_bonds_Å": {"Mo1–Cl2": 2.62, "Mo1–Cl3": 2.51, "Mo1–Cl4": 2.44, "Mo1–Cl5": 2.64, "Cl2–H6": 1.52}, "bader_charge_e": -1.11, "bader_charges_e": {"Mo1": 0.84, "Cl2": -0.38, "Cl3": -0.54, "Cl4": -0.53, "Cl5": -0.63, "H6": 0.12}, "work_function_eV": {"clean": 4.7, "with_it": 5.12}, "d_band_centre_of_the_bonded_atoms_when_clean_eV": -0.34, "largest_move_of_a_slab_atom_Å": 0.18, "wavenumbers_cm-1": "783i 52 62 83 108 120 150 156 165 180 213 223 230 237 251 290 469 765", "structure_Å": "Mo1 0.00 0.00 1.13; Cl2 -2.12 0.21 2.67; Cl3 0.09 -2.37 1.93; Cl4 0.29 2.25 2.02; Cl5 2.34 -0.17 2.34; H6 -2.99 -0.18 1.49; Mo(s) 0.30 -0.36 -1.54; Mo(s) -1.69 1.08 -1.49; Mo(s) 0.69 2.33 -0.42; Mo(s) -0.11 -3.04 -0.48; Si(s) 2.41 0.36 0.13; Si(s) -1.90 -1.08 0.00"}}, "run_times": ["a search for a fragment's poses with the learned potential PET-MAD (77 atoms): 916 s on 16 vCPUs (AMD EPYC).", "a search for a step's saddles with the learned potential PET-MAD (78 atoms): 1,917 s on 16 vCPUs (AMD EPYC).", "rev-vdW-DF2 search for a saddle and its ends in our DFT code, with the learned potential PET-MAD choosing the steps, 2 runs (78 atoms): 1,020 to 4,874 s each on 16 vCPUs (AMD EPYC).", "rev-vdW-DF2 relaxation of a slab in our DFT code (72 atoms): 31 s on 16 vCPUs (AMD EPYC).", "rev-vdW-DF2 single point on a slab in our DFT code, with a search for lower electronic states, 3 runs (72 to 78 atoms): 19 to 423 s each on 16 vCPUs (AMD EPYC).", "r²SCAN+rVV10 single point on a slab in our DFT code, with a search for lower electronic states, 2 runs (72 to 78 atoms): 95 to 191 s each on 16 vCPUs (AMD EPYC).", "optB88-vdW single point on a slab in our DFT code, with a search for lower electronic states, 2 runs (72 to 78 atoms): 30 to 81 s each on 16 vCPUs (AMD EPYC).", "RPBE single point on a slab in our DFT code, with a search for lower electronic states, 2 runs (72 to 78 atoms): 39 to 57 s each on 16 vCPUs (AMD EPYC).", "searches for saddles and their ends with a learned potential, and not DFT (78 atoms): 38 s on one shared H100.", "rev-vdW-DF2 force constants of an adsorbate by finite differences in our DFT code (78 atoms): 588 s on 16 vCPUs (AMD EPYC)."]}